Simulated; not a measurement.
{"formula": "TlCu2TaS4", "space_group": "Ama2", "property": "quasiparticle band gap", "method": {"name": "G₀W₀ from r²SCAN with the DFT code's correction for the incomplete basis, without phonons or spin–orbit coupling, but for the values that name the coupling", "program": "The DFT code, with the basis correction from", "known_error": "In our tests on 40 compounds of Cu, G₀W₀ from r²SCAN with the basis correction and the self-energy's diagonal alone missed 26 measured band gaps by 0.3 eV on average (by 14% in the median) and by 0.8 at worst, and was too wide in 6 and too narrow in 20. It lay from 0.19 eV below to 0.78 eV above the 14 measured optical gaps, which excitons can lower, and differed from them by 7% in the median. Spin–orbit coupling was included in those tests."}, "notes": ["For the gap with spin–orbit coupling, each band edge is moved as the coupling moves it in r²SCAN.", "Excitons absorb light below this gap: by some tens of meV in a covalent semiconductor, by up to several tenths of an eV in an oxide, and by 1 to 4 eV where molecular ions or separate groups, such as NO₂⁻ or VO₄³⁻, hold them.", "Coordinates of k are in the reciprocal axes of the conventional cell."], "structure": {"cell": {"a": 7.418, "b": 18.394, "c": 5.521}, "sites": [["Tl", "4b", 0.25, 0.1815, 0], ["Cu", "4a", 0, 0, 0.2265], ["Cu", "4b", 0.25, 0.394, 0.2084], ["Ta", "4b", 0.25, 0.3885, 0.7079], ["S", "4b", 0.25, 0.2909, 0.4539], ["S", "4b", 0.25, 0.493, 0.4715], ["S", "8c", 0, 0.106, 0.4525]], "relaxed_in": "r²SCAN", "starting_structure": "a measured one from the Crystallography Open Database"}, "values": {"band_gap_eV": 2.97, "gap_type": "indirect, but nearly direct", "valence_top_at": "zone-boundary point k = (0, 1, 0)", "conduction_bottom_at": "zone-boundary point k = (0, 0.5, 0.5)", "least_direct_gap_eV": 3.02, "least_direct_gap_at": "zone-boundary point k = (0, 0.5, 0.5)", "numerical_error_eV": 0.25, "quasiparticle_weight_at_valence_top": 0.71, "quasiparticle_weight_at_conduction_bottom": 0.77, "gap_between_the_same_states_in_r²SCAN_eV": 1.99, "gap_between_the_same_states_with_bare_exchange_eV": 10.6, "band_gap_with_spin_orbit_eV": 2.71, "conduction_bottom_with_spin_orbit_at": "near k = (0, 0.75, 0)", "least_direct_gap_with_spin_orbit_eV": 2.72}, "ground_state": {"method": "r²SCAN", "program": "dft", "energy_above_hull_meV_per_atom": 0, "band_gap_eV": 1.99, "band_gap_with_spin_orbit_eV": 1.72, "magnetic_order": "none"}, "notes_on_the_results": {"notes": ["Other k-points, in another valley or along a flat band, lie so near an edge in energy that whether the gap is direct is too close to tell. Taken at face value, the valence band is 0.05 eV lower at the zone-boundary point k = (0, 0.5, 0.5) than at the zone-boundary point k = (0, 1, 0), and the conduction band is 0.02 eV higher at a point near k = (0.41, 1, 0) than at the zone-boundary point k = (0, 0.5, 0.5).", "On 15 k-points, with the screening and the empty bands cut off at 100 eV, G₀W₀'s gap is an unconverged 2.71 eV between the final edge states. Extrapolating the mesh, from 6 and 15 points, changes that by −0.01 eV. The DFT code's own correction for the incomplete basis, taken from two further runs on that finer mesh, one without it and one with it and with the program's own choice of bands and screening cutoff, changes it by +0.27 eV. An edge lies between the mesh's points, where the correction is interpolated. The numerical error is about ±0.25 eV, mostly from the basis. The basis's share of that error isn't measured for this crystal, but is taken as 40% of the correction, and at least 0.25 eV.", "The compact d levels of Cu converge very slowly with the basis in GW, so where they form a band edge, the gap rests on the DFT code's correction for that basis, and may be off by a few tenths of an eV.", "As is usual, this G₀W₀ takes only the self-energy's diagonal, and linearises the quasiparticle equation. The weights Z are from the runs without the basis correction.", "The DFT code gives the quasiparticle levels and their correction for the basis, and our own scripts extrapolate them in k-points and interpolate them onto a denser mesh of k-points."]}, "run_times": {"this_property": ["G₀W₀@r²SCAN quasiparticle energies with their ground state (16 atoms, 6 k-points, 943 bands, 100 eV screening cutoff): 2.4 min on 4 vCPUs (Intel Xeon).", "G₀W₀@r²SCAN quasiparticle energies with their ground state (16 atoms, 15 k-points, 943 bands, 100 eV screening cutoff): 24 s on 16 vCPUs (AMD EPYC).", "r²SCAN single point with band energies, 2 runs (16 atoms, 24 k-points): 13 s (bands at 1 k-point) and 17 s (bands at 5 k-points) on 4 vCPUs (Intel Xeon).", "G₀W₀@r²SCAN quasiparticle energies without the basis correction, with their ground state (16 atoms, 15 k-points, 943 bands, 100 eV screening cutoff): 1.7 min on 4 vCPUs (Intel Xeon).", "G₀W₀@r²SCAN quasiparticle energies with the basis correction, with their ground state (16 atoms, 15 k-points, 572 bands, 101 eV screening cutoff): 80 s on 4 vCPUs (Intel Xeon).", "r²SCAN+SOC single point with band energies (16 atoms, 24 k-points, with a search for the band edges over many further k-points): 52 s on 16 vCPUs (Intel Xeon).", "Together these used 44 vCPU-minutes."]}}